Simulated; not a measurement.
{"formula": "Ta2NbRu", "space_group": "Fm-3m", "property": "Bader charges", "method": {"name": "r²SCAN, with Bader's analysis of the density", "program": "our DFT code", "known_error": "In our tests on over 100 crystals, our DFT code's and VASP's mean charges of an element differed by 0.01 e in the median, and by about 0.3 e at most, in perchlorates, where our DFT code's match a calculation with all the electrons."}, "notes": ["A Bader charge is not an oxidation state: in a salt it's usually smaller, and in an alloy it also counts how the atoms share the space.", "Our own script averages the atoms' charges, and gives any maximum of the density on a bond between two like atoms of a non-metal or metalloid to those atoms.", "Electrons between the atoms, as in an electride, count as an atom's unless the density has a maximum there.", "The values leave out spin–orbit coupling."], "values": {"mean_charges_e": {"Ta": 0.68, "Nb": 0.11, "Ru": -1.48}, "mean_basin_volumes_Å3": {"Ta": 15.3, "Nb": 15.9, "Ru": 19.7}}, "structure": {"cell": {"a": 6.424}, "sites": [["Ta", "8c", 0.25, 0.25, 0.25], ["Nb", "4a", 0, 0, 0], ["Ru", "4b", 0.5, 0.5, 0.5]], "relaxed_in": "r²SCAN", "starting_structure": "a calculated one from the Materials Project"}, "ground_state": {"method": "r²SCAN", "program": "our DFT code", "energy_above_hull_meV_per_atom": 20, "magnetic_order": "none"}, "notes_on_the_results": {"notes": ["The remaining notes are on the crystal's structure and ground state.", "The crystal lies 20 meV per atom above another structure of this formula, one from OQMD in space group P4/mmm."]}, "run_times": {"this_property": ["Our DFT code, r²SCAN single point with Bader charges (4 atoms, 15×15×15 k-mesh): 25 s on 4 vCPUs (Intel Xeon)."]}}